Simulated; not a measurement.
{"formula": "C38H8F20Mo2N2O8", "space_group": "P-1", "property": "effective masses", "method": {"name": "r²SCAN+rVV10 without spin–orbit coupling or phonons, as the bare bands' conductivity masses, averaged over each edge's carriers at 300 K", "program": "The DFT code and BoltzTraP2 26.3.1"}, "notes": ["A carrier's mass is the harmonic mean over directions.", "The distance to the next band is the least at one k-point, among the states within 0.1 eV of the edge.", "A density-of-states mass gives the effective density of states at 300 K, and can lie under the conductivity mass where a band isn't parabolic.", "Values are capped at 50 mₑ. A heavier mass is only rough, and the interpolation's noise can make it far too light.", "Coordinates of k are in the reciprocal axes of the conventional cell.", "The remaining notes are on the crystal's structure and ground state.", "The gap in r²SCAN+rVV10 is typically 20 to 30% too narrow, by our tests."], "caution": "Some of these results are doubtful; see the notes after them.", "values": {"electron_mass_mₑ": 30, "electron_masses_by_direction_mₑ": {"at 11° from a": 12, "at 24° from the normal to the ac plane": "over 50", "at 10° from the normal to the ab plane": "over 50"}, "electron_density_of_states_mass_mₑ": 11, "effective_density_of_conduction_states_at_300_K_per_cm3": 8.8e+20, "conduction_bottom_at": "zone-boundary point k = (0.5, 0, −0.5)", "distance_to_the_next_conduction_band_eV": 0.33, "hole_mass_mₑ": 20, "hole_masses_by_direction_mₑ": {"at 5° from [111]": 7.5, "at 2° from [11−1]": "over 50", "at 6° from [1−10]": "over 50"}, "hole_density_of_states_mass_mₑ": 11, "effective_density_of_valence_states_at_300_K_per_cm3": 8.8e+20, "valence_top_at": "zone-boundary point k = (0, 0, 0.5)", "distance_to_the_next_valence_band_eV": 0.22}, "structure": {"cell": {"a": 8.714, "b": 9.53, "c": 11.055, "alpha": 99.99, "beta": 93.49, "gamma": 101.09}, "sites": [["N", "2i", 0.2465, 0.2514, 0.0164], ["H", "2i", 0.0769, 0.0843, 0.9149], ["H", "2i", 0.242, 0.902, 0.8999], ["H", "2i", 0.3834, 0.7614, 0.8947], ["H", "2i", 0.4322, 0.4048, 0.1133], ["Mo", "2i", 0.0515, 0.4138, 0.0205], ["C", "2i", 0.0531, 0.3301, 0.5649], ["C", "2i", 0.0799, 0.2945, 0.4423], ["C", "2i", 0.1097, 0.4829, 0.7751], ["C", "2i", 0.143, 0.4516, 0.6434], ["C", "2i", 0.1973, 0.1136, 0.9573], ["C", "2i", 0.2017, 0.3815, 0.3973], ["C", "2i", 0.2388, 0.7009, 0.1332], ["C", "2i", 0.2623, 0.5377, 0.596], ["C", "2i", 0.2927, 0.504, 0.4739], ["C", "2i", 0.2918, 0.0116, 0.9485], ["C", "2i", 0.3234, 0.9463, 0.2688], ["C", "2i", 0.3562, 0.8111, 0.2183], ["C", "2i", 0.3953, 0.2921, 0.0671], ["C", "2i", 0.3832, 0.107, 0.6699], ["C", "2i", 0.4198, 0.9745, 0.6212], ["C", "2i", 0.4323, 0.0509, 0.3493], ["C", "2i", 0.447, 0.0522, 0.0029], ["C", "2i", 0.4979, 0.1974, 0.0624], ["C", "2i", 0.5051, 0.7871, 0.2528], ["O", "2i", 0.0429, 0.5886, 0.8097], ["O", "2i", 0.1322, 0.7444, 0.074], ["O", "2i", 0.1427, 0.3991, 0.8444], ["O", "2i", 0.2437, 0.5667, 0.1211], ["F", "2i", -0.0063, 0.1771, 0.3687], ["F", "2i", 0.0616, 0.7552, 0.3911], ["F", "2i", 0.184, 0.9783, 0.2463], ["F", "2i", 0.2355, 0.3446, 0.2827], ["F", "2i", 0.2409, 0.1307, 0.6421], ["F", "2i", 0.3157, 0.8744, 0.5436], ["F", "2i", 0.3547, 0.6521, 0.6707], ["F", "2i", 0.3929, 0.1732, 0.4033], ["F", "2i", 0.4122, 0.5838, 0.4304], ["F", "2i", 0.4529, 0.337, 0.7917]], "relaxed_in": "r²SCAN+rVV10", "starting_structure": "a measured one from the Crystallography Open Database"}, "ground_state": {"method": "r²SCAN+rVV10", "program": "dft", "energy_above_hull_meV_per_atom": 365, "magnetic_order": "none"}, "notes_on_the_results": {"notes": ["Electrons, whose edge lies at the zone-boundary point k = (0.5, 0, −0.5): 11.9 mₑ at 11° from a, 97 at 24° from the normal to the ac plane and 190 at 10° from the normal to the ab plane, with a harmonic mean of 30.0. Their density-of-states mass, with all bands and valleys, is 10.7 mₑ. At the edge's own wavevector, the next band lies 0.53 eV higher. Among the states within 0.1 eV of the edge, that vertical distance falls to about 0.33 eV.", "Holes, whose edge lies at the zone-boundary point k = (0, 0, 0.5): 7.54 mₑ at 5° from [111], 58 at 2° from [11−1] and 2700 at 6° from [1−10], with a harmonic mean of 20.0. Their density-of-states mass, with all bands and valleys, is 10.7 mₑ. At the edge's own wavevector, the next band lies 0.28 eV lower. Among the states within 0.1 eV of the edge, that vertical distance falls to about 0.22 eV.", "The remaining notes are on the crystal's structure and ground state.", "Its volume ends 7% smaller than in the measured structure from which it began. The calculation leaves out thermal and zero-point expansion."], "on_the_method": {"known_error": "We have no test on bands as narrow as its electrons' and holes', whose masses depend strongly on the functional, and whose real carriers often hop as small polarons."}}, "run_times": {"this_property": ["r²SCAN+rVV10 single point with band energies, 4 runs (78 atoms, 12 k-points): from 30 s (bands at 36 k-points) to 4.1 min (bands at 320 k-points) on 16 vCPUs (AMD EPYC), summing to 8.7 min.", "BoltzTraP2, band interpolation and Boltzmann transport (78 atoms, 4 bands, 162 irreducible k-points): 2 s on 4 vCPUs (AMD EPYC).", "Together these used 2.3 vCPU-hours."]}}